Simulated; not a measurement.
{"formula": "Y7AsS5", "space_group": "Cmcm", "property": "orbital make-up of the electronic states", "method": {"name": "r²SCAN, with Löwdin's projections of the states", "program": "our DFT code", "known_error": "In our tests on 61 crystals, our DFT code and VASP agreed within 0.05 eV on a centre and 1 point on a share nine times in ten, but another choice of orbitals often changes a share by 10 to 60% of itself, and typically moves a centre by 0.1 eV, or by 0.3 for an early metal's d and 0.7 for a metal's p."}, "notes": ["Our DFT code projects the states on free atoms' orbitals, made orthogonal by Löwdin's method, and our own script averages over energy, so counts and shares are approximate.", "A shell's centre is the mean energy of the middle 80% of its filled states, over all its element's atoms, and its marks are the means around their 10% and 90% points. Its count includes its share of the bonds, so a formally empty shell has one too.", "Energies are from the Fermi level, and states are counted down to −17 eV. A shell may have gaps between its marks, so its centre is a mean and needn't be a level. Weight in a distant band can pull a mark far out, and the centre too.", "Densities of states are of both spins, and are converged to about 5%, except beside narrow peaks and in dips. Those at the Fermi level are averaged over about 0.1 eV, so beside a steep edge they take in its tail.", "The rest of the states lies in shells that aren't named, such as most elements' outer s, or in no orbital, as between the atoms. Most metals' empty p shells aren't projected on, so their neighbours' counts and shares take in part of that weight.", "The d shell of Y is wide enough to take in part of the neighbours' states, so its weight in the filled states and at the Fermi level can be too high."], "caution": "The crystal's structure or ground state is in some doubt; see the notes after the results.", "values": {"filled_shells": {"Y 4d": {"electrons_per_atom": 2.2, "centre_eV": null, "lower_mark_eV": null, "upper_mark_eV": -0.3}, "As 4s": {"electrons_per_atom": 1.5, "centre_eV": -11.34, "lower_mark_eV": -11.5, "upper_mark_eV": -10.9}, "As 4p": {"electrons_per_atom": 3.9, "centre_eV": -3.37, "lower_mark_eV": -4.2, "upper_mark_eV": -2.5}, "S 3p": {"electrons_per_atom": 4.6, "centre_eV": -5.4, "lower_mark_eV": -6.4, "upper_mark_eV": -4.5}}, "states_at_the_fermi_level_per_eV_per_atom": 0.45, "mean_states_per_eV_per_atom_in_ranges_from_the_fermi_level": {"−1.5 to 0 eV": 0.39, "−0.3 to 0 eV": 0.53, "0 to 0.3 eV": 0.45, "0 to 1.5 eV": 0.54}, "shares_at_the_fermi_level_percent": {"Y 4d": 84, "S 3p": 5, "As 4p": 1, "the rest": 10}, "states_at_the_fermi_level_per_eV_per_atom_of_its_element": {"Y 4d": 0.7, "As 4s": 0.008, "As 4p": 0.058, "S 3p": 0.062}}, "structure": {"cell": {"a": 3.901, "b": 12.855, "c": 23.158}, "sites": [["Y", "4c", 0, 0.4696, 0.25], ["Y", "8f", 0, 0.0929, 0.6148], ["Y", "8f", 0, 0.1873, 0.1775], ["Y", "8f", 0, 0.3619, 0.5374], ["As", "4c", 0, 0.8062, 0.25], ["S", "4a", 0, 0, 0], ["S", "8f", 0, 0.2762, 0.071], ["S", "8f", 0, 0.4511, 0.6425]], "relaxed_in": "r²SCAN", "starting_structure": "a calculated one from the Alexandria database"}, "ground_state": {"method": "r²SCAN", "program": "our DFT code", "energy_above_hull_meV_per_atom": 33, "magnetic_order": "ferromagnetic", "kind_of_order_is_decided_in_this_method": false}, "notes_on_the_results": {"notes": ["Part of Y 4d lies far down, among the s bands, which pull its lower mark down to −10.1 eV, and can pull its centre too, which comes out at −3.25 eV, so neither is given as a value.", "Within 1.5 eV of the Fermi level the density of states, per eV and atom and averaged over about 0.1 eV, is highest (0.86) at +1.40 eV. Within 1.5 eV of the Fermi level it is lowest (0.15) at the lower end of that range.", "The remaining notes are on the crystal's structure and ground state.", "DFT often gives a metal weak moments that the real one lacks, so this one's may not be real."]}, "run_times": {"this_property": ["Our DFT code, r²SCAN single point with density of states, 2 runs (26 atoms, 972-point k-mesh for the density of states, spin-polarised): 24 min (588 k-points) and 24 min (300 k-points) on 16 vCPUs (Intel Xeon)."]}}